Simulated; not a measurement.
{"formula": "GeBr2", "space_group": "P2_1/c", "property": "spin–orbit splittings at the band edges", "method": {"name": "r²SCAN with spin–orbit coupling", "program": "dft", "known_error": "In our tests on 11 semiconductors with no atom heavier than tellurium, r²SCAN's split-off energies were typically 5% under the measured ones (in Carrier and Wei, arXiv:cond-mat/0403409), while its gaps are usually too narrow, and its spin splittings have had only one test against measurement (Sakano et al., arXiv:1205.3005)."}, "notes": ["The bands, and so the gap, were made self-consistent with spin–orbit coupling, with no atom moved.", "The crystal has an inversion, which with time reversal keeps every level twofold, so no band's spins are split.", "Coordinates of k are in the reciprocal axes of the conventional cell.", "The remaining notes are on the crystal's structure and ground state.", "The gap of a halide in r²SCAN+rVV10 is typically 25 to 35% too narrow, by our tests."], "values": {"r²SCAN_gap_without_the_coupling_eV": 2.98, "r²SCAN_gap_with_the_coupling_eV": 2.95, "valence_top_at": "near k = (0, 0.33, 0)", "conduction_bottom_at": "Γ", "valence_spin_splitting_meV": 0, "valence_spin_splitting_coefficient_α_eV_Å": 0, "conduction_spin_splitting_meV": 0, "conduction_spin_splitting_coefficient_α_eV_Å": 0}, "structure": {"cell": {"a": 11.691, "b": 9.024, "c": 6.934, "beta": 102.36}, "sites": [["Ge", "4e", 0.0103, 0.1286, 0.2738], ["Ge", "4e", 0.4519, 0.155, 0.7144], ["Br", "4e", 0.1141, 0.6674, 0.603], ["Br", "4e", 0.1398, 0.0605, 0.678], ["Br", "4e", 0.3375, 0.1204, 0.2629], ["Br", "4e", 0.4019, 0.7017, 0.4411]], "relaxed_in": "r²SCAN+rVV10", "starting_structure": "a measured one from the Crystallography Open Database"}, "ground_state": {"method": "r²SCAN+rVV10", "program": "dft", "energy_above_hull_meV_per_atom": 0, "magnetic_order": "none"}, "notes_on_the_results": {"notes": ["Without the coupling, neither edge is a threefold level that lies clear of the other bands, so no split-off energy is given."]}, "run_times": {"this_property": ["r²SCAN single point (24 atoms, 16 k-points): 21 s on 4 vCPUs (AMD EPYC).", "r²SCAN single point (24 atoms, 60 k-points): 15 s on 16 vCPUs (AMD EPYC).", "r²SCAN single point with band energies, 2 runs (24 atoms, 16 k-points): 10 s (bands at 14 k-points) and 21 s (bands at 47 k-points) on 16 vCPUs (AMD EPYC).", "r²SCAN+SOC single point with band energies (24 atoms, 16 k-points, with a search for the band edges over many further k-points): 29 s on 16 vCPUs (AMD EPYC).", "Together these used 21 vCPU-minutes."]}}